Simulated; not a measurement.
{"formula": "Ba5Co5O14", "space_group": "C2", "property": "vacancy", "of": {"defect": "O vacancy", "charge": 0}, "method": {"name": "r²SCAN+U (U = 2.3 eV on Co) supercell, relaxed in a fixed cell", "program": "dft", "known_error": ""}, "notes": ["Only the neutral defect was calculated, though in a crystal with a gap a charged one may cost less.", "An element's sites are numbered in the order in which the structure lists them.", "The remaining notes are on the crystal's structure and ground state.", "In our tests on oxides, the gap in r²SCAN with a U missed measured ones by 0.5 eV on average, and was about as often too wide as too narrow.", "r²SCAN+U can choose the wrong magnetic order, or give one to a crystal that really has none.", "With a U, an order of the d orbitals can distort a crystal far more than it really does."], "caution": "The crystal's structure or ground state is in some doubt; see the notes after the results.", "values": {"formation_energy_with_its_atom_put_in_its_element_eV": null, "element_as": null, "change_of_net_moment_muB": null}, "structure": {"cell": {"a": 9.828, "b": 5.663, "c": 11.868, "beta": 90.02}, "sites": [["Ba", "2a", 0, 0, 0], ["Ba", "4c", 0.1661, 0.4843, 0.7713], ["Ba", "4c", 0.1678, 0.4814, 0.4195], ["Co", "2b", 0, 0.9814, 0.5], ["Co", "4c", 0.0025, 0.9827, 0.2916], ["Co", "4c", 0.1672, 0.4839, 0.1388], ["O", "4c", 0.0712, 0.2004, 0.6009], ["O", "4c", 0.0707, 0.763, 0.6019], ["O", "4c", 0.0798, 0.2315, 0.1981], ["O", "4c", 0.08, 0.7446, 0.191], ["O", "4c", 0.1485, 0.981, 0.3967], ["O", "4c", 0.1643, 0.9862, 0.8011], ["O", "4c", 0.168, 0.4636, 0.9928]], "relaxed_in": "r²SCAN+U (U = 2.3 eV on Co)", "starting_structure": "a calculated one from the Materials Project"}, "ground_state": {"method": "r²SCAN+U", "program": "dft", "energy_above_hull_meV_per_atom": 2, "magnetic_order": "ferrimagnetic", "kind_of_order_is_decided_in_this_method": false}, "notes_on_the_results": {"notes": ["Its energy isn't settled. It changes how the orbitals are filled over 5.0 Å away, so the supercell has left the crystal's state. In a supercell of 96 atoms that repeats every 11.3 Å, the calculation gave 1.21 eV for the vacancy on O7, against O₂'s fitted energy. The cell's net moment changed by −2.00 μB. A lone vacancy's energy in this crystal may be very different, so nothing here counts as a value. A learned potential (PET-OMat) gave DFT its first guess.", "The remaining notes are on the crystal's structure and ground state.", "The crystal's relaxation began in space group P-3m1 with 24 atoms in the primitive cell, and didn't keep that symmetry.", "The magnetic order is undecided, since the lowest states are too close to rank with confidence."]}, "run_times": {"this_property": ["The learned potential PET-OMat, relaxations of a supercell with a vacancy (95 atoms, 7 defect positions): 87 s on 16 vCPUs (Intel Xeon).", "r²SCAN+U relaxation in a fixed cell, 23 runs (6 k-points, spin-polarised): from 3.5 min (95 atoms, 7 steps) to 17 min (95 atoms, 18 steps) on 16 vCPUs (AMD EPYC), summing to 3.1 h.", "r²SCAN+U single point (24 atoms, 24 k-points, spin-polarised): 51 s on 4 vCPUs (AMD EPYC).", "r²SCAN+U single point, 3 runs (spin-polarised): from 31 s (24 atoms, 72 k-points) to 10 min (96 atoms, 18 k-points) on 16 vCPUs (AMD EPYC), summing to 20 min.", "Together these used 55 vCPU-hours.", "Its runs, timed or not, include those on the perfect crystal, but not any shared ones behind its element's energy."]}}